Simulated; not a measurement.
{"material": "P2₁3 CoSi(100) on Fd-3m TiW(100) [bcc (100)]", "family": "joints between two conductors", "design": {"substrate": "TiW", "film": "CoSi", "fit": 1}, "method": "One abrupt interface between two stoichiometric slabs in vacuum, at 0 K, with the film strained to the substrate. Indices are on the axes of each space group's standard setting. Each crystal was relaxed beforehand in r²SCAN+rVV10 in VASP. The learned potential PET-MAD ranked its faces and endings, and with D3 chose the arrangement, and but for magnetic metals and some other magnets set the film's thinning and inner displacements and each slab's far face, which DFT holds as they are. r²SCAN+rVV10 in our DFT code (PAW, 480 eV, dipole correction) relaxed up to 6 Å on each side of the interface, and the same atoms of each slab alone, for up to three pairs of endings. The values are those of the pair with the highest work of separation less the cost of its two cuts, which is the potential's less what the bare slabs gain in DFT.", "check_against_measurements": {"summary": "The works were compared with published values for 30 pairs. The 6 pairs of solid elements, whose values rest on estimated surface energies, were 0.27 J/m² off (root mean square), but the 24 of a metal on a carbide, nitride or boride, mostly measured as liquid drops and then raised by 28% (the median by which the solid metals' calculated surface energies exceed their liquids' measured surface tensions), were 1.3 J/m² too high on average, and their differences hardly beat predicting none (1.15 against 1.26 J/m²). The work functions of 41 faces, nearly all of elements, were 0.31 eV off, and 0.11 eV too low on average. Works between other compounds, and the distance, are unchecked. About a fifth of the library was added after this comparison: most of its magnets, ordered alloys and semimetals, every crystal of over 24 atoms, and those with Pr, Nd or a noble gas.", "properties": {"work of separation": {"bar": "missed, with an error in a change of 1.18 J/m², against a bar of 0.45 and 1.44 for predicting no change", "least_change_taken_as_resolved": "1.45 J/m²"}, "contact potential": {"bar": "missed, with an error in a change of 0.41 eV, against a bar of 0.30 and 0.82 for predicting no change", "least_change_taken_as_resolved": "0.45 eV"}}}, "warnings": ["TiW is a small ordered cell, which stands for a crystal whose mixed atoms are usually disordered.", "Nothing tests how far the two crystals would react in time, or whether this interface could be grown. Other faces, endings or oxygen contents can give very different values."], "substrate": {"formula": "TiW", "space_group": "Fd-3m", "lattice_lengths_A": [6.341, 6.341, 6.341], "face": "(100)", "cells_in_the_ending": 1, "outer_planes_before_relaxing": "TiW, TiW at 1.6 Å", "on_the_relaxed_bare_face": "each element's outermost atom lies at a depth of 0.0 Å for Ti and 0.3 Å for W", "bare_work_function_eV": 3.84}, "film": {"formula": "CoSi", "space_group": "P2_13", "lattice_lengths_A": [4.376, 4.376, 4.376], "face": "(100)", "cells_in_the_ending": 1, "outer_planes_before_relaxing": "CoSi, CoSi at 0.9 Å, CoSi at 2.2 Å", "on_the_relaxed_bare_face": "each element's outermost atom lies at a depth of 0.0 Å for Si and 0.0 Å for Co", "note": "The lattice lengths are the unstrained crystal's, and the bare levels the strained film's.", "bare_work_function_eV": 4.63}, "fit": "1 cell of CoSi(100) on 1 of TiW(100), with [001] along [011], in 20.1 Å² and 40 atoms; the film is strained by +2.5% and +2.5% in the plane and −1.4% along its normal", "values": {"work_of_separation_J_per_m2": 4.62, "shortest_distance_across_A": 2.44, "contact_potential_eV": 0.79}, "standard_errors": {}, "definitions": {"work_of_separation_J_per_m2": "The energy to part the interface into two relaxed slabs, with the film still strained.", "shortest_distance_across_A": "The shortest distance between an atom of the substrate and one of the film.", "contact_potential_eV": "The film's work function less the substrate's, on the bare faces that join."}, "search": ["the learned potential PET-MAD, with D3's dispersion, relaxed 32 placings, and has a work of separation of 5.04 J/m² for this one", "TiW ends, before relaxing and in one cell of its face, in TiW, TiW at 1.6 Å", "CoSi ends, before relaxing and in one cell of its face, in CoSi, CoSi at 0.9 Å, CoSi at 2.2 Å", "TiW's indices are on its ordered cell's axes, and its (100) is the (100) face of its parent bcc", "CoSi is chiral, and the search may have laid it in either hand"], "other_endings": [], "bonding": "shortest distance across 2.44 Å (Si–W, the film's atom first); contacts within 1.17 times their covalent radii and 0.7 Å of both atoms' shortest: Si–W 5.0 per nm² at 2.44 Å, Co–Ti 9.9 per nm² at 2.44–3.03 Å, Si–Ti 14.9 per nm² at 2.55–2.87 Å, Co–W 14.9 per nm² at 2.70–2.90 Å", "structure": {"cell_A": [[4.484, 0.0, 0.0], [0.0, 4.484, 0.0], [0.0, 0.0, 38.4]], "symbols": "Ti W Ti W Ti W Ti W Ti W Ti W Ti W Ti W Co Si Si Co Co Si Si Co Co Si Si Co Co Si Si Co Co Si Si Co Co Si Si Co", "substrate_atoms": 16, "positions_from_the_learned_potential_A": [[2.25, 0.0, 7.1], [4.48, 2.24, 7.35], [2.24, 2.24, 8.68], [0.0, 4.48, 8.7], [4.48, 2.24, 10.27], [2.24, 4.48, 10.31], [0.0, 0.0, 11.88], [2.24, 2.24, 11.88], [2.24, 0.0, 13.45], [0.0, 2.24, 13.46], [2.24, 2.25, 15.05], [0.01, 0.0, 15.03], [4.45, 2.24, 16.64], [2.24, 0.01, 16.62], [0.1, 4.48, 18.18], [2.13, 2.26, 18.07], [0.6, 3.6, 31.23], [1.4, 1.33, 31.3], [2.84, 3.65, 30.69], [3.7, 1.37, 30.46], [1.51, 2.3, 29.2], [0.6, 0.02, 29.2], [3.68, 2.27, 28.41], [2.77, 0.07, 28.33], [0.54, 3.61, 27.1], [1.43, 1.42, 27.06], [2.85, 3.67, 26.25], [3.75, 1.36, 26.2], [1.52, 2.32, 24.96], [0.62, 0.02, 24.91], [3.68, 2.26, 24.11], [2.79, 0.07, 24.05], [0.55, 3.6, 22.84], [1.45, 1.42, 22.78], [2.87, 3.67, 21.94], [3.75, 1.38, 21.92], [1.53, 2.31, 20.7], [0.61, 4.48, 20.7], [3.94, 2.25, 19.72], [2.74, 0.04, 19.75]], "relaxed_positions_A": [[2.25, 0.0, 7.1], [4.48, 2.24, 7.35], [2.24, 2.24, 8.68], [0.0, 4.48, 8.7], [4.48, 2.24, 10.27], [2.24, 4.48, 10.31], [0.0, 0.0, 11.88], [2.24, 2.24, 11.88], [2.25, 0.0, 13.43], [0.01, 2.24, 13.43], [2.25, 2.25, 15.05], [0.03, 0.0, 15.05], [4.47, 2.24, 16.63], [2.26, 0.01, 16.6], [0.1, 4.46, 18.2], [2.13, 2.25, 18.05], [0.56, 3.6, 31.26], [1.36, 1.33, 31.32], [2.8, 3.65, 30.72], [3.66, 1.36, 30.49], [1.47, 2.29, 29.22], [0.56, 0.02, 29.23], [3.64, 2.27, 28.44], [2.73, 0.07, 28.36], [0.5, 3.6, 27.13], [1.39, 1.42, 27.08], [2.81, 3.66, 26.28], [3.71, 1.36, 26.23], [1.47, 2.31, 24.99], [0.58, 0.02, 24.94], [3.65, 2.25, 24.13], [2.76, 0.06, 24.08], [0.52, 3.6, 22.84], [1.42, 1.42, 22.79], [2.83, 3.66, 21.96], [3.7, 1.38, 21.93], [1.5, 2.32, 20.67], [0.58, 4.49, 20.7], [3.86, 2.27, 19.78], [2.7, 0.05, 19.75]], "largest_force_eV_per_A": 0.013}, "run_times": ["structure search with the learned potential PET-MAD and D3 (40 atoms): 104 s on 16 vCPUs (AMD EPYC).", "r²SCAN+rVV10 relaxation of a slab in our DFT code, 3 runs (16 to 40 atoms): 41 to 120 s each on 16 vCPUs (Intel Xeon).", "r²SCAN+rVV10 single point of a slab in our DFT code, 3 runs (16 to 40 atoms): 50 to 65 s each on 16 vCPUs (Intel Xeon)."]}